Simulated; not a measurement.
{"formula": "Rb2Ni3NpS6", "space_group": "Fmmm", "property": "Mössbauer parameters", "of": {"nucleus": "237Np"}, "method": {"name": "r²SCAN", "program": "dft", "known_error": "In our tests its isomer shifts missed 6 measured ones by 6 mm/s on average, of a range of 92."}, "notes": ["The parameters are for atoms at rest. They are calculated with harder PAW data than usual. Velocities are for the γ ray of 59.54 keV. The coupling is eQVzz, for the ground level's tabulated quadrupole moment Q of +3886 mb (Stone, IAEA, INDC(NDS)-0833, 2021).", "The isomer shift is against NpAl₂, from the density at the nucleus by a straight line that is fitted to the measured shifts of 6 sites. So few sites, of which only one is in a metal, make the known error itself unsure. The one of Np(VI) was missed by 16 mm/s when it was left out of the fit. We haven't compared this nucleus's calculated couplings with measured ones.", "Spin–orbit coupling is left out, which can move the gradients at and beside Np. In our tests it moved some heavy elements' by next to nothing, and Bi's in Bi₂Se₃ by over half.", "The gradients are those of the magnetic state, whose order, uneven filling of the orbitals or slight distortion can give a site a gradient or an asymmetry that the structure's symmetry forbids.", "The remaining notes are on the crystal's structure and ground state.", "A partly filled 5f shell has several states in r²SCAN, and a calculation can end in one that is up to 0.1 eV per atom above the lowest, with another gap and another ranking of the magnetic orders.", "The ground state's moments on neptunium are the spins alone, without the orbital moments that spin–orbit coupling brings. The real moments on neptunium, and their order, may be quite different, or they may vanish.", "r²SCAN puts the filled 5f levels of neptunium too high and the empty ones too low, so the real gap may be much wider than r²SCAN's.", "r²SCAN can choose the wrong magnetic order, or give one to a crystal that really has none."], "caution": "The crystal's structure or ground state is in some doubt; see the notes after the results.", "values": {"sites": {"Np": {"isomer_shift_mm_per_s": -3, "quadrupole_coupling_mm_per_s": null}}}, "structure": {"cell": {"a": 9.477, "b": 14.446, "c": 16.547}, "sites": [["Rb", "8f", 0.25, 0.25, 0.25], ["Rb", "8h", 0, 0.2077, 0], ["Ni", "8g", 0.3133, 0, 0], ["Ni", "16n", 0.1562, 0, 0.1517], ["Np", "8i", 0, 0, 0.3317], ["S", "16m", 0, 0.1033, 0.1924], ["S", "32p", 0.2022, 0.104, 0.4033]], "relaxed_in": "r²SCAN", "starting_structure": "a guess, made by putting other elements into another crystal's structure, and relaxing or resizing it with learned potentials"}, "ground_state": {"method": "r²SCAN", "program": "dft", "energy_above_hull_meV_per_atom": 6, "magnetic_order": "ferromagnetic", "kind_of_order_is_decided_in_this_method": false}, "notes_on_the_results": {"notes": ["At Np the calculation gives a quadrupole coupling eQVzz of +5.47 mm/s, from Vzz = +2.80 at 39° to its shortest bond (to S) and η = 0.79, with Vzz in 10²¹ V/m².", "No quadrupole coupling is given as a value, since the f shell may be partly filled, and this calculation can't be relied on for which of its orbitals are filled.", "No hyperfine field is given, since at Np it usually comes mostly from the 5f electrons' orbital moment, which needs spin–orbit coupling.", "The remaining notes are on the crystal's structure and ground state.", "The magnetic order is undecided, since an order that lay near or below parallel spins in rougher runs has no final run on this structure.", "A distortion to a lower symmetry shifts atoms by up to 0.04 Å, which is averaged out in the structure that is given."]}, "run_times": {"this_property": ["r²SCAN single point with electric field gradients, with its SCF unconverged (48 atoms, 40 k-points, spin-polarised, 800 eV cutoff): 35 min on 32 vCPUs (Intel Xeon).", "r²SCAN single point with electric field gradients (48 atoms, 40 k-points, spin-polarised, 800 eV cutoff): 21 min on 32 vCPUs (Intel Xeon).", "Together these used 30 vCPU-hours."]}}